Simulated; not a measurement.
{"formula": "CaCuSeF", "space_group": "P4/nmm", "property": "dielectric response", "method": {"name": "r²SCAN perturbation theory, at 0 K", "program": "dft", "known_error": "In our tests against measurements, in r²SCAN, electronic permittivities over 5, in transition metals' compounds, were typically 16% too high (12 crystals), and static ones under 20 in those compounds were 13% off (10, mostly measured at room temperature)."}, "notes": ["Our six compounds of Cu had electronic permittivities 15 to 38% too high.", "The indices and the reflectance, at normal incidence, hold well below the gap and above the vibrations, and the polarisability is by Clausius and Mossotti's relation. A single permittivity is a mean over directions, and the single index and the reflectance follow from the mean electronic permittivity. The principal indices are listed lowest first, and the birefringence is their spread.", "Tensors have x along a and y in the plane of a and b, and a Born tensor is that of the atom at its site's listed position, with a row for each direction of the field.", "The listed frequencies are harmonic, at Γ and transverse, with each degenerate set given once. Stability away from Γ wasn't calculated.", "The remaining notes are on the crystal's structure and ground state.", "r²SCAN puts Cu's and Ag's filled d levels too high, so such a compound's gap is typically 0.6 to 1.1 eV too narrow, and can close."], "caution": "Some of these results are doubtful; see the notes after them.", "structure": {"origin_choice": 2, "cell": {"a": 3.885, "c": 8.652}, "sites": [["Ca", "2c", 0.25, 0.25, 0.3488], ["Cu", "2a", 0.75, 0.25, 0], ["Se", "2c", 0.25, 0.25, 0.8177], ["F", "2b", 0.75, 0.25, 0.5]], "relaxed_in": "r²SCAN", "starting_structure": "a calculated one, made by putting other elements into a structure from the Materials Project or the Crystallography Open Database and relaxing it with the learned potential PET-OMat"}, "values": {"static_permittivity": 13.8, "electronic_permittivity": 5.61, "ionic_permittivity": 8.22, "refractive_index": 2.37, "principal_refractive_indices": [2.12, 2.483, 2.483], "birefringence": 0.363, "reflectance_below_the_gap": 0.165, "electronic_polarisability_Å3_per_formula_unit": 9.44, "static_permittivity_tensor": [[14.1, 0, 0], [0, 14.1, 0], [0, 0, 13.3]], "electronic_permittivity_tensor": [[6.17, 0, 0], [0, 6.17, 0], [0, 0, 4.49]], "born_charges_e": [{"site": "Ca", "mean": 2.86, "tensor": [[2.66, 0, 0], [0, 2.66, 0], [0, 0, 3.25]]}, {"site": "Cu", "mean": 0.79, "tensor": [[0.96, 0, 0], [0, 0.96, 0], [0, 0, 0.44]]}, {"site": "Se", "mean": -1.95, "tensor": [[-2.27, 0, 0], [0, -2.27, 0], [0, 0, -1.31]]}, {"site": "F", "mean": -1.7, "tensor": [[-1.35, 0, 0], [0, -1.35, 0], [0, 0, -2.38]]}], "infrared_active_frequencies_cm-1": [76, 122, 127, 157, 254, 317], "permittivity_that_each_adds": [0.06, 0.44, 3.3, 1.46, 1.92, 1.05], "other_optical_frequencies_cm-1": [71, 99, 148, 176, 178, 241, 261, 334], "highest_polar_longitudinal_frequency_cm-1": 431}, "ground_state": {"method": "r²SCAN", "program": "dft", "energy_above_hull_meV_per_atom": 11, "magnetic_order": "none"}, "notes_on_the_results": {"notes": ["The k-mesh may be coarse for the vibrations. It wasn't refined further, since a small error in their forces would change the static permittivity by under 4%.", "Of the 8.22 that the ions add to the mean permittivity, 3.30 comes from the vibration at 127 cm⁻¹ (kinetic energy 59% Se, 20% Ca, 11% Cu and 10% F), 1.92 from that at 254 cm⁻¹ (66% F and 34% Ca) and 1.46 from that at 157 cm⁻¹ (52% Se, 34% Cu and 12% Ca). The lowest vibration that adds 0.1 or more is at 122 cm⁻¹ (51% Ca, 33% Cu and 13% F), and adds 0.44. The polar vibrations' mean frequency, weighted by what each adds and taken over inverse squares, is 157 cm⁻¹.", "The lowest optical vibration's kinetic energy is 60% Cu and 37% Se, and the highest one's 96% F.", "The structure's symmetry forbids piezoelectricity."]}, "run_times": {"this_property": ["r²SCAN DFPT Γ-point phonons, permittivity and Born charges with their ground state (8 atoms, 100 k-points, 324-point k-mesh for the density and further k-points of its own for the field's response): 29 s on 16 vCPUs (Intel Xeon)."]}}